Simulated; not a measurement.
{"material": "amorphous Si₀.₆Mg₀.₄O₁.₆ on 4H-SiC", "family": "amorphous insulators on GaN and silicon carbide", "design": {"channel": "4H-SiC", "host": "Si", "guest": "Mg", "share": 0.4, "nitrogen": 0}, "what": "one cell of amorphous Si₀.₆Mg₀.₄O₁.₆", "formula": "Mg18O72Si27", "method": "Quenched from the melt with the learned potential PET-MAD, which also gave the vibrations, and relaxed with its cell in r²SCAN (our DFT code). The gap with vibrations is from one snapshot, so its difference from the gap at rest is noisy. A gap is at Γ. It passes over one filled level for every 20 anions, and up to as many empty ones that are spread over fewer than ten atoms. The optical permittivity is from r²SCAN in VASP.", "check_against_measurements": {"summary": "Barriers for holes were compared with 18 photoemission values from three groups, mostly of simple oxides on GaN. A change of insulator within one group's values was 0.63 eV off, against 1.03 eV for predicting no change, but among the metal oxides alone it was hardly better than predicting no change. Barriers for electrons failed the same check (1.6 eV off, no better than no change), and oxynitrides, the interface's own dipole and the other properties are unchecked.", "properties": {"barrier for holes": {"bar": "missed, with an error in a change of 0.63 eV, where 0.5 was allowed and predicting no change gives 1.03", "least_change_taken_as_resolved": "0.65 eV"}}, "failed": {"barrier for electrons": "an error in a change of 1.63 eV, against a bar of 0.50 and 1.60 for predicting no change"}}, "known_limit": "Against 12 measured cases on GaN and SiC, ten of this method's conduction edges were within about 0.8 eV, as often high as low. MgO's was about 3 eV too low, and that of an oxide of Al and Ti 1.5 eV too high. So a change in the barrier for electrons between insulators was no better than predicting none.", "caveats": ["By our own rule, a cell is partly crystallised if its cations' strongest Bragg peak is over half a perfect crystal's. Glassy ones have 0.15 to 0.4 of it, and some lie between.", "The hybrid's gaps of these glasses can miss those of real films by about 2 eV either way. Silica's is 9.9 eV against a measured 8.9 (Afanas'ev and Stesmans, 2000), and MgO's barriers on GaN are 2.3 eV for holes and 0.1 for electrons, against a measured 1.2 and 2.8 (Supardan and colleagues, 2019)."], "quench_ps": 13.8, "partly_crystallised": false, "density_g_cm3": 2.335, "optical_permittivity_zz": 2.24, "gap_ev": {"r2scan": 4.343, "hse06": 5.429, "dielectric_dependent_pbe0": 8.141, "dielectric_dependent_pbe0_with_vibrations": 7.664}, "cations": {"Mg": {"anions_around": 4.333, "median_bond_angstrom": 2.012}, "Si": {"anions_around": 4.0, "median_bond_angstrom": 1.625}}, "largest_force_left_ev_angstrom": 0.01, "structure_from_learned_potential": {"lattice_angstrom": [[11.952, 0.0, 0.0], [0.0, 11.952, 0.0], [0.0, 0.0, 11.952]], "sites_fractional": [["Mg", 0.3287, 0.8838, 0.5396], ["O", 0.7333, 0.6184, 0.5366], ["Mg", 0.1749, 0.5125, 0.7397], ["O", 0.9332, 0.5294, 0.4655], ["O", 0.1524, 0.835, 0.0806], ["O", 0.4641, 0.7937, 0.1888], ["O", 0.4634, 0.4551, 0.165], ["Si", 0.0493, 0.4904, 0.9569], ["O", 0.392, 0.0267, 0.5334], ["Mg", 0.4668, 0.6252, 0.2082], ["O", 0.6297, 0.2926, 0.5372], ["O", 0.1148, 0.0218, 0.1982], ["O", 0.5248, 0.9656, 0.9679], ["O", 0.6329, 0.3416, 0.7397], ["Si", 0.7736, 0.0101, 0.1442], ["O", 0.8338, 0.8158, 0.5333], ["O", 0.0742, 0.5598, 0.8482], ["O", 0.8089, 0.4679, 0.7943], ["O", 0.1707, 0.8648, 0.4828], ["O", 0.6364, 0.607, 0.1866], ["O", 0.1881, 0.2306, 0.1575], ["O", 0.4098, 0.2412, 0.2271], ["O", 0.2851, 0.614, 0.2619], ["O", 0.6175, 0.798, 0.4611], ["O", 0.9021, 0.0156, 0.6925], ["Mg", 0.4055, 0.4505, 0.7834], ["Si", 0.4372, 0.3663, 0.2654], ["O", 0.2584, 0.1884, 0.9149], ["Mg", 0.0046, 0.9022, 0.0141], ["Si", 0.8008, 0.5121, 0.4858], ["Si", 0.3842, 0.0957, 0.6483], ["O", 0.5495, 0.3803, 0.3411], ["Si", 0.5976, 0.0801, 0.9643], ["O", 0.8211, 0.0952, 0.2444], ["O", 0.1367, 0.5064, 0.3945], ["O", 0.4505, 0.2269, 0.4492], ["Si", 0.9929, 0.1603, 0.4357], ["Si", 0.7966, 0.4482, 0.9326], ["O", 0.6537, 0.1902, 0.3459], ["O", 0.6638, 0.1163, 0.8519], ["O", 0.0818, 0.6649, 0.5446], ["Mg", 0.3419, 0.3258, 0.5169], ["Mg", 0.8067, 0.1173, 0.7857], ["O", 0.4957, 0.1768, 0.9775], ["Si", 0.7665, 0.3719, 0.7106], ["O", 0.6858, 0.7571, 0.0263], ["O", 0.3674, 0.5983, 0.0454], ["O", 0.2589, 0.385, 0.7981], ["Si", 0.7192, 0.6406, 0.0728], ["O", 0.2575, 0.7584, 0.6313], ["Mg", 0.3915, 0.1141, 0.3518], ["O", 0.2293, 0.1072, 0.352], ["O", 0.0456, 0.8413, 0.6699], ["Mg", 0.1637, 0.3767, 0.1034], ["Si", 0.7718, 0.1263, 0.3651], ["Si", 0.5025, 0.72, 0.4512], ["Si", 0.2155, 0.9419, 0.1348], ["Si", 0.3398, 0.6488, 0.6087], ["Mg", 0.1369, 0.9633, 0.3662], ["O", 0.3109, 0.3741, 0.0457], ["O", 0.0996, 0.3547, 0.9467], ["Si", 0.574, 0.2716, 0.416], ["Si", 0.5452, 0.2952, 0.6432], ["Mg", 0.3411, 0.2076, 0.0712], ["O", 0.274, 0.1925, 0.6152], ["O", 0.4039, 0.8098, 0.4077], ["O", 0.9199, 0.4673, 0.9849], ["O", 0.0439, 0.2074, 0.3198], ["O", 0.6864, 0.9231, 0.2032], ["O", 0.0009, 0.0267, 0.4439], ["O", 0.1037, 0.2471, 0.7536], ["O", 0.3325, 0.4138, 0.355], ["O", 0.1148, 0.5308, 0.0704], ["O", 0.7569, 0.4951, 0.3564], ["O", 0.492, 0.1762, 0.6753], ["O", 0.8469, 0.2632, 0.7181], ["O", 0.4447, 0.3846, 0.634], ["Si", 0.1908, 0.2895, 0.8632], ["O", 0.8768, 0.9588, 0.0799], ["Si", 0.4048, 0.469, 0.0359], ["Si", 0.0207, 0.9605, 0.7359], ["Si", 0.2682, 0.5382, 0.3696], ["O", 0.7156, 0.5467, 0.9772], ["O", 0.0567, 0.2152, 0.5501], ["Si", 0.1281, 0.785, 0.5813], ["Si", 0.4056, 0.8707, 0.2807], ["O", 0.8294, 0.6148, 0.1578], ["O", 0.7725, 0.7114, 0.3442], ["O", 0.3266, 0.5756, 0.7171], ["O", 0.7977, 0.4172, 0.5834], ["O", 0.2997, 0.0187, 0.0659], ["O", 0.7425, 0.3299, 0.9526], ["O", 0.2728, 0.8949, 0.2553], ["O", 0.3543, 0.0224, 0.7531], ["O", 0.4606, 0.7049, 0.5819], ["Mg", 0.2223, 0.6541, 0.1067], ["Mg", 0.8688, 0.9668, 0.5351], ["O", 0.4755, 0.9828, 0.306], ["O", 0.4827, 0.4352, 0.9282], ["Si", 0.0604, 0.5378, 0.5036], ["O", 0.1214, 0.0384, 0.677], ["Mg", 0.3719, 0.0439, 0.9133], ["O", 0.3041, 0.5808, 0.496], ["Mg", 0.9851, 0.3317, 0.6568], ["Mg", 0.6306, 0.9352, 0.3522], ["Si", 0.7469, 0.7399, 0.4747], ["Mg", 0.5909, 0.3016, 0.9175], ["O", 0.028, 0.9503, 0.8661], ["O", 0.69, 0.0849, 0.0647], ["O", 0.863, 0.2005, 0.4385], ["O", 0.0856, 0.4553, 0.6088], ["Mg", 0.5821, 0.8616, 0.0839], ["Si", 0.1475, 0.1493, 0.2518], ["O", 0.7424, 0.0177, 0.4398], ["Si", 0.1439, 0.1659, 0.65], ["Si", 0.7495, 0.6013, 0.2685], ["O", 0.5069, 0.6183, 0.3708]]}, "structure_after_r2scan": {"lattice_angstrom": [[11.895, 0.189, 0.071], [0.189, 12.282, -0.086], [0.071, -0.086, 11.431]], "sites_fractional": [["Mg", 0.3299, 0.8939, 0.5722], ["O", 0.7349, 0.631, 0.5318], ["Mg", 0.1877, 0.5202, 0.7547], ["O", 0.9296, 0.5219, 0.4858], ["O", 0.1447, 0.8127, 0.0843], ["O", 0.4582, 0.7926, 0.1835], ["O", 0.468, 0.4589, 0.1765], ["Si", 0.0602, 0.4908, 0.9755], ["O", 0.397, 0.0286, 0.5189], ["Mg", 0.4643, 0.6307, 0.209], ["O", 0.6323, 0.2525, 0.5469], ["O", 0.112, 0.012, 0.1865], ["O", 0.5178, 0.9838, 0.9521], ["O", 0.6329, 0.34, 0.7427], ["Si", 0.7731, 0.9871, 0.1377], ["O", 0.8393, 0.8194, 0.5259], ["O", 0.1042, 0.5736, 0.8827], ["O", 0.8256, 0.4556, 0.7706], ["O", 0.1756, 0.864, 0.494], ["O", 0.634, 0.6125, 0.1679], ["O", 0.1992, 0.2134, 0.1467], ["O", 0.4118, 0.2518, 0.2349], ["O", 0.287, 0.6174, 0.2706], ["O", 0.617, 0.8076, 0.4675], ["O", 0.8983, 0.0198, 0.6974], ["Mg", 0.4159, 0.4491, 0.7869], ["Si", 0.4422, 0.3713, 0.2779], ["O", 0.275, 0.1903, 0.9084], ["Mg", 0.0055, 0.8802, 0.0113], ["Si", 0.7935, 0.5209, 0.4769], ["Si", 0.3801, 0.0955, 0.6394], ["O", 0.5542, 0.3751, 0.3596], ["Si", 0.599, 0.0877, 0.9581], ["O", 0.8204, 0.0781, 0.2333], ["O", 0.137, 0.5125, 0.4052], ["O", 0.4468, 0.2244, 0.4556], ["Si", 0.9884, 0.1599, 0.4289], ["Si", 0.8071, 0.4533, 0.9177], ["O", 0.6474, 0.1807, 0.3324], ["O", 0.6575, 0.138, 0.842], ["O", 0.076, 0.6705, 0.5549], ["Mg", 0.3385, 0.3283, 0.5248], ["Mg", 0.8038, 0.1322, 0.776], ["O", 0.517, 0.1909, 0.0041], ["Si", 0.7593, 0.3689, 0.688], ["O", 0.6615, 0.759, 0.9987], ["O", 0.365, 0.5936, 0.0475], ["O", 0.2671, 0.3837, 0.7942], ["Si", 0.7103, 0.6496, 0.0462], ["O", 0.2527, 0.7577, 0.6537], ["Mg", 0.3872, 0.1115, 0.3567], ["O", 0.2261, 0.0964, 0.3477], ["O", 0.0421, 0.8489, 0.6802], ["Mg", 0.1675, 0.3652, 0.1232], ["Si", 0.7684, 0.1188, 0.3565], ["Si", 0.5044, 0.7304, 0.4584], ["Si", 0.2086, 0.9205, 0.1286], ["Si", 0.3439, 0.6561, 0.6248], ["Mg", 0.1384, 0.9583, 0.3708], ["O", 0.3133, 0.3779, 0.0544], ["O", 0.1096, 0.3577, 0.9532], ["Si", 0.5733, 0.258, 0.4196], ["Si", 0.5434, 0.2798, 0.6528], ["Mg", 0.3609, 0.2212, 0.0691], ["O", 0.2694, 0.1884, 0.6116], ["O", 0.4042, 0.8179, 0.4154], ["O", 0.9274, 0.4756, 0.9739], ["O", 0.0422, 0.2, 0.3063], ["O", 0.6719, 0.9215, 0.1983], ["O", 0.9999, 0.0301, 0.4436], ["O", 0.1059, 0.251, 0.7576], ["O", 0.3349, 0.421, 0.3685], ["O", 0.1102, 0.516, 0.1044], ["O", 0.7679, 0.513, 0.3367], ["O", 0.4779, 0.1721, 0.6923], ["O", 0.8454, 0.2644, 0.6896], ["O", 0.4503, 0.3759, 0.6353], ["Si", 0.2011, 0.2917, 0.8633], ["O", 0.8743, 0.9141, 0.0895], ["Si", 0.407, 0.4683, 0.0441], ["Si", 0.019, 0.9693, 0.7422], ["Si", 0.2682, 0.5442, 0.381], ["O", 0.7213, 0.5552, 0.9466], ["O", 0.052, 0.2196, 0.5452], ["Si", 0.1276, 0.7859, 0.5919], ["Si", 0.3996, 0.8701, 0.2809], ["O", 0.825, 0.6353, 0.1307], ["O", 0.7674, 0.7231, 0.331], ["O", 0.3398, 0.5791, 0.7335], ["O", 0.7537, 0.4228, 0.5588], ["O", 0.2928, 0.978, 0.045], ["O", 0.7586, 0.3399, 0.9501], ["O", 0.2643, 0.8856, 0.2575], ["O", 0.3455, 0.0036, 0.7302], ["O", 0.4605, 0.7158, 0.5951], ["Mg", 0.2143, 0.6456, 0.1114], ["Mg", 0.8682, 0.9671, 0.5339], ["O", 0.4646, 0.9822, 0.2935], ["O", 0.4905, 0.4305, 0.936], ["Si", 0.0573, 0.5442, 0.5187], ["O", 0.1154, 0.0453, 0.6772], ["Mg", 0.3572, 0.0279, 0.901], ["O", 0.3055, 0.5895, 0.5093], ["Mg", 0.988, 0.3461, 0.6749], ["Mg", 0.6187, 0.9422, 0.3557], ["Si", 0.748, 0.749, 0.4699], ["Mg", 0.6067, 0.3038, 0.9275], ["O", 0.0336, 0.964, 0.8779], ["O", 0.7087, 0.059, 0.0377], ["O", 0.8564, 0.1973, 0.4261], ["O", 0.0888, 0.4654, 0.6279], ["Mg", 0.5673, 0.8692, 0.0716], ["Si", 0.1481, 0.135, 0.2396], ["O", 0.7381, 0.019, 0.4404], ["Si", 0.1373, 0.1679, 0.6468], ["Si", 0.7496, 0.6169, 0.2495], ["O", 0.5157, 0.6293, 0.3753]]}, "run_times": ["r²SCAN and HSE06 on the channel's crystal in our DFT code (8 atoms): 8 s on 16 vCPUs (Intel Xeon).", "melt, quench and vibrations of the glass with PET-MAD, 6 runs (117 atoms): 1,470 to 2,475 s each on 4 vCPUs (AMD EPYC, Intel Xeon).", "r²SCAN relaxation of the glass in our DFT code, 6 runs (117 atoms): 83 to 596 s each on 16 vCPUs (AMD EPYC, Intel Xeon).", "levels of the glass in our DFT code, once with HSE06 and twice with dielectric-dependent PBE0, 6 runs (117 atoms): 192 to 571 s each on 16 vCPUs (AMD EPYC, Intel Xeon).", "melt and quench of the insulator on the channel with PET-MAD, 10 runs (292 atoms): 843 to 2,127 s each on 16 vCPUs (AMD EPYC, Intel Xeon).", "r²SCAN relaxation of the stack in our DFT code, 10 runs (388 atoms): 171 to 499 s each on 16 vCPUs (Intel Xeon)."]}